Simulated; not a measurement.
{"formula": "Rb2Pu3RuO12", "space_group": "P2", "property": "band gap", "method": {"name": "HSE06, without phonons or spin–orbit coupling", "program": "dft", "known_error": "We have no test on such magnets, and in our tests on four magnetic dioxides of actinides HSE06 missed the measured gap by 0.3 eV on average."}, "notes": ["Spin–orbit coupling, which is left out, splits a partly filled f shell, and may change this gap markedly.", "Coordinates of k are in the reciprocal axes of the conventional cell.", "The remaining notes are on the crystal's structure and ground state.", "A partly filled 5f shell has several states in r²SCAN, and a calculation can end in one that is up to 0.1 eV per atom above the lowest, with another gap and another ranking of the magnetic orders. An order of the 5f electrons can distort a crystal far more here than it really does: in our tests it strained a cubic one by 3.5%.", "r²SCAN puts the filled 5f levels of plutonium too high and the empty ones too low, so the real gap may be much wider than r²SCAN's, as it was by 1.5 to 2 eV in our tests of three dioxides.", "The magnetic orders were compared without spin–orbit coupling, which is strong on Ru, and can change which is lowest.", "r²SCAN can choose the wrong magnetic order, or give one to a crystal that really has none."], "caution": "Some of these results are doubtful; see the notes after them.", "structure": {"cell": {"a": 7.429, "b": 7.813, "c": 10.879, "beta": 91.79}, "sites": [["Rb", "2e", 0.2432, 0, 0.356], ["Rb", "2e", 0.2556, 0.4864, 0.1465], ["Pu", "1a", 0, 0.0307, 0], ["Pu", "1d", 0.5, 0.5368, 0.5], ["Pu", "2e", 0.25, 0.2847, 0.7494], ["Pu", "2e", 0.2501, 0.7851, 0.7499], ["Ru", "1b", 0, 0.5344, 0.5], ["Ru", "1c", 0.5, 0.0367, 0], ["O", "2e", 0.0474, 0.2288, 0.8677], ["O", "2e", 0.0483, 0.3683, 0.6161], ["O", "2e", 0.0495, 0.8335, 0.8626], ["O", "2e", 0.0698, 0.7239, 0.6205], ["O", "2e", 0.2394, 0.0554, 0.6785], ["O", "2e", 0.2397, 0.5505, 0.4354], ["O", "2e", 0.2604, 0.0252, 0.065], ["O", "2e", 0.2609, 0.5137, 0.8204], ["O", "2e", 0.4302, 0.8502, 0.8782], ["O", "2e", 0.4486, 0.7385, 0.6343], ["O", "2e", 0.4503, 0.2048, 0.8849], ["O", "2e", 0.4557, 0.3412, 0.6346]], "relaxed_in": "r²SCAN", "starting_structure": "a calculated one from the Alexandria database"}, "values": {"band_gap_eV": 1.89, "gap_type": "direct", "valence_top_at": "zone-boundary point k = (0.5, 0, −0.5)", "conduction_bottom_at": "zone-boundary point k = (0.5, 0, −0.5)", "least_direct_gap_eV": 1.89, "band_gap_with_spin_orbit_eV": null}, "ground_state": {"method": "r²SCAN", "program": "dft", "energy_above_hull_meV_per_atom": 98, "band_gap_eV": 0.42, "band_gap_with_spin_orbit_eV": 0.33, "magnetic_order": "ferromagnetic"}, "notes_on_the_results": {"notes": ["Both edges belong to the majority spin.", "HSE06 can hold up moments and open a false gap in a compound of a 4d or 5d metal that is really a metal, as many ruthenates and molybdates are.", "HSE06 with spin–orbit coupling isn't set up here for magnets. The change that the coupling makes in r²SCAN would leave a gap of 1.79 eV, but what it does to this partly filled shell there needn't hold in HSE06.", "The remaining notes are on the crystal's structure and ground state.", "The crystal's relaxation began in space group R-3m with 18 atoms in the primitive cell, and didn't keep that symmetry.", "The ground state's moments on plutonium are the spins alone, without the orbital moments that spin–orbit coupling brings. The real moments on plutonium, and their order, may be quite different, or they may vanish.", "The ground state's band edges weren't searched for again with spin–orbit coupling, so its gap with that may be too wide."]}, "run_times": {"this_property": ["HSE06 single point with band energies, 2 runs (36 atoms, 12 k-points, bands at 8 k-points, spin-polarised): 27 to 75 min each on 32 vCPUs (Intel Xeon).", "PBEsol+U single point, 2 runs (36 atoms, 4 k-points, spin-polarised): 95 s to 2.6 min each on 4 vCPUs (Intel Xeon).", "PBEsol+U search for the lowest filling of the orbitals (36 atoms, 4 k-points, spin-polarised, light settings): 22 min on 4 vCPUs (Intel Xeon).", "HSE06 single point with band energies, with its SCF unconverged (36 atoms, 12 k-points, bands at 8 k-points, spin-polarised): 5.6 min on 32 vCPUs (Intel Xeon).", "Together these used 59 vCPU-hours."]}}